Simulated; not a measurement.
{"property": "formation energy and charge levels of a defect in a 2D semiconductor or insulator", "host": "monolayer MoSe₂ (2H)", "formula": "MoSe2", "defect": "P on a site of Se beside P on a site of Se across the layer", "symbol": "P_Se–P_Se(across)", "series": ["Atoms on a site of Se, beside another of the same across the layer, in monolayer MoSe₂, with what is put in changing", "Monolayers with P on the site of an anion beside P on the site of an anion across the layer, with the host changing"], "method": "Plane-wave PAW DFT in our DFT code, on a free-standing monolayer that repeats only in its plane, with no symmetry and no vibrations. r²SCAN+rVV10 made 65 rough relaxations in a cell of 48 sites at one k-point, from different sites, remade bonds, random moves and net spins, and from the lowest neutral shapes among 120 relaxations in a learned potential. The search had no starts from the learned potential PET-MAD. In 3,051 other cases its starts gave a neutral form over 0.1 eV (4% of a typical gap) below the other first starts' in 1.0%, and such a form of another defect in 2.4%. That test covered only neutral states. r²SCAN+rVV10 relaxed the lowest few at each charge in the main cell of 108 sites at Γ, and HSE06, which has no dispersion here, relaxed the lowest few of those, and each charge's shape at the next. r²SCAN+rVV10 also tried HSE06's lowest. rev-vdW-DF2 relaxed only r²SCAN+rVV10's lowest, or failing that HSE06's. Each of these three functionals has its own lattice, which is held. Forces were brought under 0.025 eV/Å. The charges from −2 to +2 were tried. The screened hybrid is a single point on HSE06's structure. It is r²SCAN with a share of exact exchange that follows the sheet's calculated screening, from 6% at short range to 100% at long range. Spin–orbit coupling is only in the values that name it, which are single points with any moment along the normal. Each listed charge's lowest state in the main cell was tested by our DFT code's search for lower electronic states. A charged cell is corrected to a lone defect by our own form of the dielectric-slab correction (after Komsa and others, Phys. Rev. X 4, 031044), with r²SCAN+rVV10's static polarisabilities and the far atoms' potentials.", "lab_check_and_known_error": "This kind missed its lab check for levels, sites and ionisation energies, and passed it for the type of doping. The levels were measured by tunnelling in Mo and W dichalcogenides on substrates, while these sheets are free, and are themselves uncertain by 0.1 to 0.35 eV. With spin–orbit shifts added, HSE06's one-electron levels missed 21 measured depths by 0.30 eV on average (14% of the gap, against a mark of 10%), mostly by being shallower, and ordered 87% of clearly different pairs rightly. Its charge transition levels missed 12 by 0.29 eV (15%), the screened hybrid's by 0.27 (14%), and both ordered only 55% rightly. HSE06 had the measured type of doping in 24 of 26 cases, and the site, shape or spin in 10 of 14, some of them measured on thicker crystals, and two hosts' ionisation energies missed by 3% on average. Before doubtful measurements were set aside those were 25 of 29, 10 of 15 and, for three hosts, 6%. No formation energy was checked against a measurement. In r²SCAN+rVV10, and mostly in Mo and W dichalcogenides, a cell about twice as large moved formation energies and levels by 0.02 eV on average (under 1% of the mean energy or gap), though a shallow carrier's can move by 0.2. In that functional VASP repeated 49 formation energies to 0.02 eV on average (0.7% of their mean size), and 99 levels to under 0.01 eV (0.3% of the gap). In 59 cases from across this kind, a search with three times the starts found an HSE06 state that was over 0.1 eV lower (4% of a typical gap) at 10 of 195 charges, by up to 0.85 eV, though at none in a Mo or W dichalcogenide.", "definitions": "A defect counts as named while its guests stay near their sites and no other atom leaves its own by most of a bond. Other defects of the same atoms, such as swaps, weren't searched in full. Charge transition levels are thermodynamic, between the lowest shapes and spins found at each charge, and include the weakly screened energy of charging a sheet in vacuum. Of the band gaps, only the screened hybrid's and G₀W₀'s have that energy too, so a level just beyond another method's edge (a negative depth) can be inside a free sheet's gap. The screened hybrid's depths can be a few tenths of an eV too large, as its gap is mostly wider than G₀W₀'s and lacks spin–orbit coupling. A substrate or a dielectric would narrow the gap, and make donors and acceptors shallower. A carrier spreads over the cell if its mean weight on the outer half of the atoms is over 60% of that on all. A charge that is only such a carrier isn't counted, and a method that doesn't hold a charge has no value for its levels. A defect that is positive at mid-gap acts as a donor, and one that is negative as an acceptor, while a neutral one may still be a deep trap. There two charges are given where a level lies within 0.1 eV, and a neutral defect's spread carrier counts as given up. The screening length is 2π times the in-plane polarisability. One-electron levels are Kohn–Sham eigenvalues above that method's valence band, aligned by the far atoms with no charge correction. They're among the ten bands on either side of the last filled one, less those that spread over the cell. Without spin or spin–orbit coupling each holds two electrons. HSE06's solid reservoirs have r²SCAN+rVV10's cells, which are scaled to its own minimum unless they hold layers, chains or molecules. In a limit that is rich in one of the host's elements, the monolayer sets the other's, and no further compound is considered. A method in which the monolayer is unstable against its elements has no such limits. Heights count from the bent sheet, and nearest atoms are in Å from the defect's middle, with z along the normal. Moments are Hirshfeld's. A small v is a vacancy.", "notes": ["At the charge +2, r²SCAN+rVV10 didn't hold a further hole at the defect.", "In the screened hybrid the charge +1 is stable over less than 0.15 eV, which is within the method's error."], "host_values": {"lattice_constants_Å": {"HSE06": [3.281], "r²SCAN+rVV10": [3.304], "rev-vdW-DF2": [3.304]}, "bonds_in_HSE06_Å": {"Mo–Se": [2.51]}, "band_gap_eV": {"HSE06": 1.98, "screened hybrid": 2.44, "r²SCAN+rVV10": 1.57, "rev-vdW-DF2": 1.49, "r²SCAN+rVV10 with spin–orbit coupling": 1.46, "G₀W₀ from r²SCAN, on HSE06's structure": 2.18}, "valence_band_from_the_vacuum_eV": {"HSE06": -5.72, "screened hybrid": -5.99, "r²SCAN+rVV10": -5.58, "rev-vdW-DF2": -5.53, "r²SCAN+rVV10 with spin–orbit coupling": -5.48}, "static_screening_length_in_r²SCAN+rVV10_Å": 49.5, "carriers_trapped_by_the_perfect_sheet": {"about": "In the same cells and methods, the sheet with no defect was searched for a pair of holes or of electrons that traps itself, from joined atoms and broken bonds, and in HSE06 for a single carrier, from a few distortions. A positive depth means that they are lower trapped than in the band, and a negative one that the state is metastable. No barrier to trapping was calculated, and none of this was checked against a measurement.", "states": [{"carriers": "an electron", "structure_in_HSE06": "No bond is made or broken. The largest moment is 0.53 μB, on Mo.", "transition": "(0/-1)", "below_the_conduction_band_eV": {"HSE06": -0.29, "screened hybrid": -0.07}}]}, "formation_energy_eV_per_formula_unit": {"HSE06": -2.31, "r²SCAN+rVV10": -2.05, "rev-vdW-DF2": -1.85}}, "formation_energy_when_neutral_eV": {"from black P and solid Se (P3_121)": {"HSE06": 2.38, "r²SCAN+rVV10": 2.35, "rev-vdW-DF2": 2.18}, "on the two limits": "They are lower bounds, since a guest's own compounds with the host's elements may form first, which can raise them by several eV.", "Mo-rich, with P from black P": {"HSE06": 0.08, "r²SCAN+rVV10": 0.31, "rev-vdW-DF2": 0.33}, "Se-rich, with P from black P": {"HSE06": 2.38, "r²SCAN+rVV10": 2.35, "rev-vdW-DF2": 2.18}}, "energy_to_part_it_into_its_two_neutral_defects_eV": {"HSE06": 0.73, "r²SCAN+rVV10": 0.68, "rev-vdW-DF2": 0.67}, "charge_with_the_Fermi_level_at_mid_gap": {"HSE06": "0", "screened hybrid": "0", "r²SCAN+rVV10": "0", "rev-vdW-DF2": "0"}, "charges_stable_within_the_gap": {"HSE06": [0, -1, -2], "screened hybrid": [1, 0, -1, -2]}, "charge_transition_levels": [{"transition": "(+1/0)", "from_the_vacuum_eV": {"HSE06": -5.94, "screened hybrid": -5.92}, "above_the_valence_band_eV": {"HSE06": -0.22, "screened hybrid": 0.07}, "below_the_conduction_band_eV": {"HSE06": 2.2, "screened hybrid": 2.37}}, {"transition": "(0/-1)", "from_the_vacuum_eV": {"HSE06": -4.4, "screened hybrid": -4.45, "r²SCAN+rVV10": -4.42, "rev-vdW-DF2": -4.46, "r²SCAN+rVV10 with spin–orbit coupling": -4.42}, "above_the_valence_band_eV": {"HSE06": 1.32, "screened hybrid": 1.53, "r²SCAN+rVV10": 1.16, "rev-vdW-DF2": 1.07, "r²SCAN+rVV10 with spin–orbit coupling": 1.06}, "below_the_conduction_band_eV": {"HSE06": 0.65, "screened hybrid": 0.9, "r²SCAN+rVV10": 0.41, "rev-vdW-DF2": 0.42, "r²SCAN+rVV10 with spin–orbit coupling": 0.4}}, {"transition": "(-1/-2)", "from_the_vacuum_eV": {"HSE06": -4.03, "screened hybrid": -4.05, "r²SCAN+rVV10": -4.04, "rev-vdW-DF2": -4.1, "r²SCAN+rVV10 with spin–orbit coupling": -4.04}, "above_the_valence_band_eV": {"HSE06": 1.69, "screened hybrid": 1.94, "r²SCAN+rVV10": 1.54, "rev-vdW-DF2": 1.43, "r²SCAN+rVV10 with spin–orbit coupling": 1.45}, "below_the_conduction_band_eV": {"HSE06": 0.28, "screened hybrid": 0.5, "r²SCAN+rVV10": 0.03, "rev-vdW-DF2": 0.06, "r²SCAN+rVV10 with spin–orbit coupling": 0.02}}], "agreement_of_the_methods": "HSE06, r²SCAN+rVV10 and rev-vdW-DF2 agree on the sign of the formation energy from the elements, and span 0.20 eV, or 8% of the largest. HSE06, screened hybrid, r²SCAN+rVV10 and rev-vdW-DF2 agree on its charge at mid-gap. From the vacuum, the 2 functionals' (+1/0) levels span 0.02 eV, or 1% of HSE06's gap. From the vacuum, the 4 functionals' (0/-1) levels span 0.06 eV, or 3% of HSE06's gap. From the vacuum, the 4 functionals' (-1/-2) levels span 0.07 eV, or 4% of HSE06's gap.", "states": [{"charge": 1, "method": "HSE06", "net_spin_μB": 1, "structure": "One P lies 0.53 Å inwards from a site of Se, with 1 P at 2.25 Å and 3 Mo at 2.39 Å. One P lies 0.52 Å inwards from a site of Se, with 1 P at 2.25 Å and 3 Mo at 2.39 Å. The two sites are 3.30 Å apart, one above the other. The P and the other P are 2.25 Å apart.", "largest_moments_μB": ["Mo 0.21", "Mo 0.21", "Mo 0.13"], "Bader_charges_e": ["P -0.38", "P -0.38"], "one_electron_levels_in_the_gap_eV": {"HSE06": ["1.48: up, empty, 41% on Mo, 40% on P, 19% on Se", "1.58: up, empty, 72% on Mo, 25% on Se", "1.89: up, empty, 66% on Mo, 33% on Se", "0.26: down, empty, 69% on Mo, 26% on Se, 6% on P", "1.55: down, empty, 41% on Mo, 41% on P, 18% on Se", "1.82: down, empty, 77% on Mo, 21% on Se", "1.93: down, empty, 61% on Mo, 38% on Se"]}, "charge_correction_eV": 0.72, "nearest_atoms": ["P 0.00 0.00 1.12", "P 0.00 0.00 -1.13", "Mo 1.82 1.05 0.00", "Mo 0.04 -2.11 0.00", "Mo -1.81 1.09 0.00", "Se -3.32 0.00 1.67", "Se -3.32 0.00 -1.67", "Se -1.65 -2.87 1.67", "Se -1.65 -2.87 -1.67", "Se 3.33 0.01 1.68", "Se 3.33 0.01 -1.68", "Se 1.67 2.88 1.68", "Se 1.67 2.88 -1.68", "Se -1.67 2.89 1.69", "Se 1.67 -2.89 1.69", "Se 1.67 -2.89 -1.69", "Se -1.67 2.89 -1.69"]}, {"charge": 0, "method": "HSE06", "net_spin_μB": 0, "structure": "One P lies 0.53 Å inwards from a site of Se, with 1 P at 2.25 Å and 3 Mo at 2.38 Å. One P lies 0.52 Å inwards from a site of Se, with 1 P at 2.25 Å and 3 Mo at 2.38 Å. The two sites are 3.30 Å apart, one above the other. The P and the other P are 2.25 Å apart.", "Bader_charges_e": ["P -0.39", "P -0.39"], "one_electron_levels_in_the_gap_eV": {"HSE06": ["1.65: empty, 41% on Mo, 41% on P, 18% on Se"], "r²SCAN+rVV10 with spin–orbit coupling": ["1.12 (×2): empty", "1.46 (×2): empty"]}, "nearest_atoms": ["P 0.00 0.00 1.12", "P 0.00 0.00 -1.13", "Mo 0.00 -2.10 0.00", "Mo -1.82 1.05 0.00", "Mo 1.82 1.05 0.00", "Se -3.33 0.01 -1.68", "Se -1.67 2.88 1.68", "Se -1.67 2.88 -1.68", "Se 1.66 -2.88 1.68", "Se 1.66 -2.88 -1.68", "Se 3.33 0.01 1.68", "Se 3.33 0.01 -1.68", "Se 1.67 2.88 1.68", "Se 1.67 2.88 -1.68", "Se -3.33 0.01 1.68", "Se -1.66 -2.88 1.68", "Se -1.66 -2.88 -1.68"], "next_states_found": [{"higher_by_eV": {"HSE06": 0.56}, "net_spin_μB": 2, "structure": "One P lies 0.30 Å inwards from a site of Se, with 3 Mo at 2.37 Å. One P lies 0.30 Å inwards from a site of Se, with 3 Mo at 2.37 Å. The two sites are 3.30 Å apart, one above the other. The P and the other P are 2.70 Å apart."}]}, {"charge": -1, "method": "HSE06", "net_spin_μB": 1, "structure": "One P lies 0.27 Å inwards from a site of Se, with 3 Mo at 2.39 Å. One P lies 0.26 Å inwards from a site of Se, with 3 Mo at 2.40 Å. The two sites are 3.30 Å apart, one above the other. The P and the other P are 2.76 Å apart.", "largest_moments_μB": ["P 0.32", "P 0.30", "Mo 0.11", "Mo 0.11", "Mo 0.11"], "Bader_charges_e": ["P -0.46", "P -0.46"], "one_electron_levels_in_the_gap_eV": {"HSE06": ["0.05: up, filled, 56% on P, 23% on Se, 20% on Mo", "0.28: down, filled, 54% on Mo, 24% on Se, 22% on P", "1.37: down, empty, 56% on P, 27% on Mo, 17% on Se"], "r²SCAN+rVV10 with spin–orbit coupling": ["0.08: filled", "0.20: filled", "0.87: empty"]}, "charge_correction_eV": 0.73, "nearest_atoms": ["P 0.00 0.00 1.38", "P 0.00 0.00 -1.38", "Mo 0.00 -1.96 0.00", "Mo -1.69 0.98 0.00", "Mo 1.70 0.98 0.00", "Se 1.65 -2.84 -1.66", "Se 3.29 0.00 -1.66", "Se 1.64 2.85 -1.66", "Se -1.65 -2.84 -1.66", "Se -1.64 2.85 -1.66", "Se -3.29 0.00 -1.66", "Se 1.65 -2.85 1.67", "Se 3.29 0.00 1.67", "Se 1.64 2.85 1.67", "Se -1.65 -2.85 1.67", "Se -1.64 2.85 1.67", "Se -3.29 0.00 1.67"], "next_states_found": [{"higher_by_eV": {"HSE06": 0.29}, "net_spin_μB": 1, "structure": "One P lies on a site of Se, with 3 Mo at 2.43 Å. One P lies on a site of Se, with 3 Mo at 2.43 Å. The two sites are 3.30 Å apart, one above the other. The P and the other P are 3.22 Å apart."}]}, {"charge": -2, "method": "HSE06", "net_spin_μB": 0, "structure": "One P lies 0.06 Å inwards from a site of Se, with 3 Mo at 2.43 Å. One P lies 0.06 Å inwards from a site of Se, with 3 Mo at 2.43 Å. The two sites are 3.30 Å apart, one above the other. The P and the other P are 3.18 Å apart.", "Bader_charges_e": ["P -0.55", "P -0.55"], "one_electron_levels_in_the_gap_eV": {"HSE06": ["0.14: filled, 58% on P, 23% on Se, 19% on Mo", "0.22: filled, 57% on Mo, 23% on Se, 20% on P", "0.26 (×2): filled, 68% on Mo, 25% on Se, 7% on P"], "r²SCAN+rVV10 with spin–orbit coupling": ["0.12 (×2): filled", "0.16 (×2): filled", "0.23 (×4): filled"]}, "charge_correction_eV": 2.98, "nearest_atoms": ["P 0.00 0.00 1.59", "P 0.00 0.00 -1.59", "Mo 0.00 -1.83 0.00", "Mo -1.59 0.92 0.00", "Mo 1.59 0.92 0.00", "Se -1.62 2.82 -1.65", "Se 1.63 -2.81 -1.65", "Se 3.25 -0.01 -1.65", "Se 1.62 2.82 -1.65", "Se -3.25 -0.01 1.65", "Se -3.25 -0.01 -1.65", "Se -1.63 -2.81 1.65", "Se -1.63 -2.81 -1.65", "Se -1.62 2.82 1.65", "Se 1.63 -2.81 1.65", "Se 3.25 -0.01 1.65", "Se 1.62 2.82 1.65"]}], "lowest_neutral_shapes_of_the_search": [{"method": "r²SCAN+rVV10, roughly, in the small cell", "above_the_lowest_eV": 0.0, "net_spin_μB": 0, "structure": "One P lies 0.54 Å inwards from a site of Se, with 1 P at 2.25 Å and 3 Mo at 2.38 Å. One P lies 0.52 Å inwards from a site of Se, with 1 P at 2.25 Å and 3 Mo at 2.39 Å. The two sites are 3.32 Å apart, one above the other. The P and the other P are 2.26 Å apart."}, {"method": "r²SCAN+rVV10, roughly, in the small cell", "above_the_lowest_eV": 0.9, "net_spin_μB": 0, "structure": "One P lies 0.08 Å inwards from a site of Se, with 3 Mo at 2.39 and 2.44 (×2) Å. One P lies 0.08 Å inwards from a site of Se, with 3 Mo at 2.39 and 2.44 (×2) Å. The two sites are 3.32 Å apart, one above the other. The P and the other P are 3.16 Å apart."}], "run_times": ["r²SCAN+rVV10 single point in our DFT code (48 atoms): 16 s on 4 vCPUs (AMD EPYC).", "r²SCAN+rVV10 rough relaxations of the search, up to eight in turn, in our DFT code, 16 runs (48 atoms): 46 to 1,637 s each on 4 vCPUs (AMD EPYC 9755).", "relaxations with a learned potential, and not DFT (48 atoms): 3 s on one shared H100.", "r²SCAN+rVV10 single point in our DFT code, 5 runs (108 atoms): 37 to 220 s each on 16 vCPUs (AMD EPYC, AMD EPYC 9755).", "r²SCAN+rVV10 relaxation in our DFT code, 7 runs (108 atoms): 91 to 467 s each on 16 vCPUs (AMD EPYC 9755).", "HSE06 single point in our DFT code (108 atoms): 18 s on one H200.", "HSE06 relaxation in our DFT code, 8 runs (108 atoms): 13 to 39 s each on one H100.", "HSE06 search for a lower electronic state in our DFT code, 4 runs (108 atoms): 43 to 62 s each on one H100.", "screened hybrid single point in our DFT code (108 atoms): 23 s on one H200.", "screened hybrid single point with a search for a lower electronic state in our DFT code, 4 runs (108 atoms): 40 to 146 s each on one H100.", "rev-vdW-DF2 single point in our DFT code (108 atoms): 30 s on 16 vCPUs (AMD EPYC).", "rev-vdW-DF2 relaxation with a search for a lower electronic state in our DFT code, 4 runs (108 atoms): 85 to 370 s each on 16 vCPUs (AMD EPYC 9755, Intel Xeon 6975P-C).", "r²SCAN+rVV10 search for a lower electronic state in our DFT code, 3 runs (108 atoms): 490 to 734 s each on 16 vCPUs (AMD EPYC 9755).", "r²SCAN+rVV10 spin–orbit single point in our DFT code (108 atoms): 14 s on one H200.", "r²SCAN+rVV10 spin–orbit single point with a search for a lower electronic state in our DFT code, 3 runs (108 atoms): 21 to 43 s each on one H100."]}